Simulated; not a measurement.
{"formula": "LaRu2", "space_group": "Fd-3m", "property": "relaxed structure and ground state", "method": {"name": "BEEF-vdW", "program": "VASP 6.6.1", "in_general": "The crystal is relaxed with density functional theory in VASP, a plane-wave PAW code, using BEEF-vdW, a nonlocal van der Waals functional that was trained on molecules, solids and surfaces, with spin. DFT starts from a learned potential's guess (PET-MAD or PET-OMat) where that lies near the starting structure, and from the starting structure too where the guess goes far. A few collinear magnetic orders are tried wherever a moment survives, and the relaxation keeps the starting symmetry unless such an order lowers it. All this is at 0 K, for perfectly ordered crystals, without zero-point energy, spin–orbit coupling or a Hubbard U. VASP gives the energies, forces and stresses, and our own optimiser moves the atoms and the cell, with the stress corrected for the finite cutoff."}, "structure": {"origin_choice": 2, "cell": {"a": 7.749}, "sites": [["La", "8a", 0.125, 0.125, 0.125], ["Ru", "16d", 0.5, 0.5, 0.5]], "relaxed_in": "BEEF-vdW", "starting_structure": "a measured one from the Crystallography Open Database", "before_relaxation": {"space_group": "Fd-3m", "origin_choice": 2, "cell": {"a": 7.71}, "sites": [["La", "8a", 0.125, 0.125, 0.125], ["Ru", "16d", 0.5, 0.5, 0.5]]}}, "values": {"volume_Å3_per_atom": 19.39, "density_g_per_cm3": 9.74, "formation_energy_eV_per_atom": -0.135, "band_gap_eV": 0.0, "magnetic_order": "none"}, "measured": ["Measured at an unlisted temperature: a = 7.710 Å (Dewees et al., Journal of the Less-Common Metals 86, L9, 1982; COD 1523459). The relaxed volume is 1.5% larger."], "notes_on_the_results": {"notes": ["Relaxed LaRu₂: space group Fd-3m, 6 atoms in the primitive cell, 19.39 Å³ per atom, 9.74 g/cm³", "Neighbours: La has 12 Ru at 3.21 Å and 4 La at 3.36 Å. Ru has 6 Ru at 2.74 Å and 6 La at 3.21 Å [icosahedron].", "Formation energy: −0.135 eV per atom, from double hcp La (space group P6_3/mmc) and hcp Ru (space group P6_3/mmc).", "Magnetism: no moments. No lower state came from starting with parallel or opposed spins.", "Band gap (BEEF-vdW): none, so it is a metal. The density of states at the Fermi level, averaged over about 0.1 eV, is 1.31 per eV per atom."]}, "run_times": {"this_calculation": ["VASP, BEEF-vdW single point, 9 runs (6 atoms): from 39 s (6×6×6 k-mesh, light settings) to 2.6 min (6×6×6 k-mesh, spin-polarised, light settings) on 16 vCPUs, summing to 14 min.", "The learned potential PET-OMat, finite-difference Hessian to precondition DFT's relaxation (6 atoms): 7 s on 4 vCPUs (AMD EPYC).", "VASP, BEEF-vdW relaxation (6 atoms, 6×6×6 k-mesh, 3 steps): 2.1 min on 16 vCPUs (AMD EPYC).", "VASP, BEEF-vdW single point with band energies (6 atoms, 7×7×7 k-mesh, bands at 45 k-points): 2.3 min on 16 vCPUs (AMD EPYC).", "Together these used 5.0 vCPU-hours."]}}